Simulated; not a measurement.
{"case": "Se in place of Si at the interface of NiSi(100) on Si(111)", "method": "The results below are calculated by density functional theory, and not measured. Each follows the name of its functional. The learned potential PET-MAD relaxed 254 starting structures. From its lowest, undistorted sites and displacements of the best, r²SCAN in our DFT code (PAW, 500 eV, Gaussian smearing of 0.1 eV) relaxed 27 to 0.02 eV/Å on a shifted 3×2 k-mesh, and gave the listed sites' values on 6×4. The slab has a dipole correction. Its two ends are held, at the distance that PET-MAD's relaxation or else the clean cell gave, unless r²SCAN's stress across it was over 0.3 GPa and so reset that. HSE06, also in our DFT code, ran on the whole cell at r²SCAN's structures. Its value is its difference from r²SCAN on 3×2, added to r²SCAN's. Taking that on 2×1 instead moves the energies and shifts that are given by up to 0.05 eV. For 5 of HSE06's sites our DFT code warned that a state with a gap or unpaired electrons might lie lower, which wasn't pursued. Band edges are the bulk crystal's in the same functional, placed in the cell by the potential at its atoms. For the lower density, only each region's lowest site, and any undistorted rival of a distorted one, were relaxed again by r²SCAN in a wider cell, with spin where they had it and values on 3×3. The meshes leave a change of under about 0.03 eV between the densities unresolved. A site has spin only where a moment is given. Nothing has spin–orbit coupling.", "check_against_measurements": "This method failed its check against measurements: r²SCAN missed 14 segregation and partition energies at silicides and germanides by 0.46 eV (root mean square), against 0.28 eV for guessing zero, though nearly all of those rest on one study each and about half weren't at equilibrium. Its shifts at the lowest site missed 22 measured changes in the effective barrier, mostly at unknown densities of dopant, by 0.26 eV, against 0.29 eV for guessing no change, and had the right sign for only 11 of the 15 that were 0.1 eV or more. No measurement tested the segregation energy from the semiconductor's interior, which site is lowest, the barriers themselves, or any value in HSE06 or at the lower density.", "numerical_checks": "In 24 cases at contacts, r²SCAN single points in VASP came within 0.08 eV of our DFT code's for one segregation energy each and any shift, and a finer k-mesh moved those by up to 0.04 eV. A longer search found no lower site for that energy but for a form of Se in Si that only a dense sheet can take. A slab thinner by a fifth moved four dopants' energies at one contact by up to 0.07 eV from the semiconductor's interior and 0.13 eV from the metal's.", "limits": "This is one ordered interface at 0 K, with one dopant atom in each cell. It has no steps, dislocations, vacancies, clusters or second phases, which can dominate a real sample, and nothing tests whether so much of the dopant would dissolve.", "interface": "Calculated figures here are r²SCAN's, unless another method is named. NiSi (MnP type, space group Pnma, with a = 5.11, b = 3.35 and c = 5.57 Å before straining) is laid with its (100) face on Si(111), and its [0 0 1] direction along the semiconductor's [1 −1 0]. The semiconductor has r²SCAN's own lattice, and the contact is strained to fit it, by +3.7% along that direction and −0.4% across it. That leaves it under a mean tension of 3.4 GPa, which a relaxed film lacks. That stress lowers a dopant's energy inside the contact by about 0.11 eV for each 5 Å³ that it adds, and does the opposite for one that shrinks the crystal. This orientation was picked because it fits a small cell, and needn't be the one in which a real film grows. The Si ends in a plane of 4 Si (a whole one has 6). The next plane has 6 Ni, and the one over it 4 Si. The bonds from the semiconductor to the contact, up to 1.2 times the sum of the covalent radii, are 22 Si–Ni of 2.15 to 2.81 Å and 8 Si–Si of 2.48 to 2.66 Å. The slab has 29 Å of the semiconductor under 15 Å of the contact. The contact's far face is held on the strained crystal's sites, and is bare. Hydrogen closes every bond of the semiconductor's far face. The learned potential PET-MAD searched over where each crystal ends and how the two lie, with single atoms of Ni and Si added or removed, and r²SCAN relaxed 10 of its lowest structures. The lowest of those was taken. Short anneals with that potential then found no lower arrangement of the same atoms. The search may have missed a lower structure, and kept only abrupt ones, so any mixing or further reaction of the two crystals is left out. The structure wasn't compared with a measured one.", "definitions": "The segregation energy is that of the cell with Se on the lowest site found at the interface, less that with it on the lowest found in one side's interior, both in place of Si. It is negative where the dopant prefers the interface, which reaches from about 3.6 Å under the boundary to 3.5 Å over it. The boundary is the height at which Si, below, meets NiSi. The energies in sites count from that lowest site at the interface. Every cell is neutral and has one dopant, so in an interior too the dopants form a sheet. Its carriers can pass to the other side, 1 to 2 nm away, so that reference isn't a bulk crystal's at a set Fermi level. The shift is the doped cell's barrier for electrons less the clean cell's, from the electrostatic potential at the deep atoms of each side, so that it includes any band bending in the first 1 to 2 nm. The barrier for holes changes by as much the other way. A barrier lies between the Fermi level and a band edge of bulk Si, and is negative where the Fermi level is in that band. Se was also tried in place of Ni or as an interstitial, with DFT only where the potential put that near the lowest. Sites that replace different atoms are compared at the chemical potentials that the crystals Si and NiSi set.", "warnings": ["In r²SCAN the fit leaves NiSi under a mean tension of 3.4 GPa, which can move a misfitting dopant's energy there by tenths of an eV from a relaxed film's.", "Some of these results are doubtful; see the notes after them."], "dopant_density_in_1e14_per_cm2": 1.3, "segregation_energy_eV": {"from the interior of Si": {"r2SCAN": -1.41, "HSE06": -1.68}, "from the interior of NiSi": {"r2SCAN": -1.12, "HSE06": -1.2}}, "electron_barrier_shift_eV": {"r2SCAN": 0.0, "HSE06": -0.05}, "lowest_site_at_the_interface": {"relaxed_in": "r2SCAN", "place": "the first atomic layer of Si", "sort": "in place of Si", "height_over_the_boundary_A": -0.9, "neighbours": "2 Ni at 2.38 to 2.46 Å and 3 Si at 2.60 to 2.69 Å", "replaces_atom": 109}, "partition_energy_eV": {"inside NiSi less inside Si": {"r2SCAN": -0.29, "HSE06": -0.48}}, "barriers_eV": {"r2SCAN": {"clean": {"for electrons": 0.28, "for holes": 0.49}, "doped": {"for electrons": 0.28, "for holes": 0.49}}, "HSE06": {"clean": {"for electrons": 0.46, "for holes": 0.69}, "doped": {"for electrons": 0.41, "for holes": 0.74}}}, "at_a_lower_density_in_r2SCAN": {"dopant_density_in_1e14_per_cm2": 0.65, "segregation_energy_eV": {"from the interior of Si": -1.43, "from the interior of NiSi": -1.17}, "electron_barrier_shift_eV": 0.02, "neighbours_at_the_interface": "2 Ni at 2.38 to 2.47 Å and 2 Si at 2.62 to 2.67 Å"}, "sites": [{"relaxed_in": "r2SCAN", "place": "the interior of Si", "sort": "in place of Si", "height_over_the_boundary_A": -15.9, "neighbours": "4 Si at 2.53 to 2.56 Å", "replaces_atom": 51, "counts_as_the_interface": false, "energy_eV": {"r2SCAN": 1.41, "HSE06": 1.68}, "raises_the_upper_ends_levels_against_the_lowers_by_eV": {"r2SCAN": 0.34}}, {"relaxed_in": "r2SCAN", "place": "the sixth atomic layer of Si", "sort": "in place of Si", "height_over_the_boundary_A": -7.3, "neighbours": "4 Si at 2.50 to 2.56 Å", "replaces_atom": 56, "counts_as_the_interface": false, "energy_eV": {"r2SCAN": 1.31}, "raises_the_upper_ends_levels_against_the_lowers_by_eV": {"r2SCAN": 0.28}}, {"relaxed_in": "r2SCAN", "place": "the third atomic layer of Si", "sort": "in place of Si", "height_over_the_boundary_A": -3.5, "neighbours": "4 Si at 2.44 to 2.90 Å", "replaces_atom": 107, "counts_as_the_interface": true, "energy_eV": {"r2SCAN": 0.56, "HSE06": 0.75}, "electron_barrier_shift_eV": {"r2SCAN": -0.25, "HSE06": -0.39}}, {"relaxed_in": "r2SCAN", "place": "the second atomic layer of Si", "sort": "in place of Si", "height_over_the_boundary_A": -1.4, "neighbours": "2 Ni at 2.30 to 2.60 Å and 2 Si at 2.36 to 2.41 Å", "replaces_atom": 112, "moved_off_that_site_A": 0.7, "counts_as_the_interface": true, "energy_eV": {"r2SCAN": 0.48}, "electron_barrier_shift_eV": {"r2SCAN": 0.03}}, {"relaxed_in": "r2SCAN", "place": "the second atomic layer of Si", "sort": "in place of Si", "height_over_the_boundary_A": -1.3, "neighbours": "2 Si at 2.37 to 2.42 Å and 2 Ni at 2.55 to 2.77 Å", "replaces_atom": 108, "moved_off_that_site_A": 0.4, "counts_as_the_interface": true, "energy_eV": {"r2SCAN": 0.29}, "electron_barrier_shift_eV": {"r2SCAN": -0.09}}, {"relaxed_in": "r2SCAN", "place": "the first atomic layer of Si", "sort": "in place of Si", "height_over_the_boundary_A": -0.9, "neighbours": "2 Ni at 2.38 to 2.46 Å and 3 Si at 2.60 to 2.69 Å", "replaces_atom": 109, "counts_as_the_interface": true, "energy_eV": {"r2SCAN": 0.0, "HSE06": 0.0}, "electron_barrier_shift_eV": {"r2SCAN": 0.0, "HSE06": -0.05}}, {"relaxed_in": "r2SCAN", "place": "the first atomic layer of Si", "sort": "in place of Si", "height_over_the_boundary_A": -0.9, "neighbours": "2 Ni at 2.31 to 2.41 Å and 2 Si at 2.47 to 2.49 Å", "replaces_atom": 113, "counts_as_the_interface": true, "energy_eV": {"r2SCAN": 0.06, "HSE06": 0.12}, "electron_barrier_shift_eV": {"r2SCAN": -0.02, "HSE06": -0.06}}, {"relaxed_in": "r2SCAN", "place": "the interior of NiSi", "sort": "in place of Si", "height_over_the_boundary_A": 9.1, "neighbours": "6 Ni at 2.31 to 2.45 Å", "replaces_atom": 169, "counts_as_the_interface": false, "energy_eV": {"r2SCAN": 1.12, "HSE06": 1.2}}, {"relaxed_in": "r2SCAN", "place": "the interior of NiSi", "sort": "in place of Si", "height_over_the_boundary_A": 9.6, "neighbours": "6 Ni at 2.30 to 2.46 Å", "replaces_atom": 168, "counts_as_the_interface": false, "energy_eV": {"r2SCAN": 1.14}}], "change_in_an_electrons_potential_energy": {"about": "In r²SCAN, with the dopant on that lowest site: the median over the other atoms in slices of 4 Å, against the deep atoms of Si.", "height_over_the_boundary_A": [-29, -26, -23, -19, -14, -10, -6, -2, 2, 6, 10, 14], "eV": [0.0, 0.0, 0.0, 0.0, 0.0, 0.0, -0.01, -0.01, -0.01, 0.0, 0.0, 0.0]}, "structures": {"about": "Cartesian positions in Å, both relaxed in r²SCAN. The doped one has the lowest site at the interface, and began from PET-MAD's relaxed structure. Atoms count from 1.", "cell": [[0.0, 6.6678, 0.0], [-11.5489, 0.0, 0.0], [0.0, 0.0, 59.4635]], "boundary_z": 37.25, "held_atoms": [1, 2, 8, 9, 15, 16, 22, 23, 29, 30, 36, 37, 43, 44, 45, 46, 47, 48, 172, 176, 177, 178, 188, 192, 193, 194, 204, 208, 209, 210, 220, 224, 225, 226], "clean": ["Si -1.926 3.336 7.995", "Si -0.001 4.447 8.755", "Si 0.000 4.446 11.110", "Si -9.624 5.557 11.896", "Si -9.624 5.556 14.252", "Si -7.699 -0.001 15.038", "Si -7.698 -0.002 17.395", "Si -3.851 0.001 7.995", "Si -1.926 1.113 8.755", "Si -1.925 1.112 11.109", "Si 0.000 2.223 11.896", "Si 0.001 2.222 14.252", "Si -9.623 3.333 15.038", "Si -9.623 3.333 17.395", "Si -9.625 3.336 7.995", "Si -7.700 4.447 8.755", "Si -7.699 4.446 11.110", "Si -5.774 5.557 11.896", "Si -5.774 5.556 14.252", "Si -3.849 -0.001 15.038", "Si -3.848 -0.001 17.395", "Si -0.001 0.001 7.995", "Si -9.625 1.113 8.754", "Si -9.624 1.112 11.109", "Si -7.699 2.223 11.896", "Si -7.699 2.222 14.253", "Si -5.774 3.333 15.038", "Si -5.773 3.333 17.395", "Si -5.776 3.336 7.995", "Si -3.851 4.446 8.755", "Si -3.850 4.446 11.110", "Si -1.925 5.557 11.896", "Si -1.924 5.556 14.253", "Si 0.001 -0.001 15.039", "Si 0.001 -0.001 17.396", "Si -7.700 0.001 7.995", "Si -5.776 1.113 8.754", "Si -5.775 1.112 11.109", "Si -3.850 2.223 11.896", "Si -3.849 2.222 14.252", "Si -1.924 3.333 15.038", "Si -1.923 3.332 17.395", "H -1.925 3.336 6.500", "H -3.851 0.001 6.500", "H -9.625 3.336 6.500", "H -0.001 0.001 6.500", "H -5.775 3.336 6.500", "H -7.700 0.001 6.500", "Si -5.773 1.109 18.181", "Si -5.772 1.109 20.538", "Si -3.848 2.220 21.323", "Si -3.848 2.220 23.680", "Si -1.922 3.327 24.465", "Si -1.921 3.324 26.821", "Si 0.000 4.438 27.602", "Si -0.004 4.434 29.955", "Si -9.640 5.555 30.729", "Si -7.698 4.443 18.182", "Si -7.697 4.443 20.540", "Si -5.771 5.554 21.324", "Si -5.770 5.553 23.682", "Si -3.845 -0.002 24.468", "Si -3.843 -0.001 26.825", "Si -1.919 1.106 27.626", "Si -1.918 1.105 29.992", "Si -11.525 2.216 30.754", "Si -1.923 1.110 18.182", "Si -1.922 1.109 20.540", "Si 0.003 2.220 21.324", "Si 0.005 2.219 23.682", "Si -9.619 3.332 24.468", "Si -9.617 3.333 26.825", "Si -7.693 4.440 27.626", "Si -7.692 4.438 29.992", "Si -5.751 5.550 30.754", "Si -3.848 4.444 18.181", "Si -3.847 4.443 20.538", "Si -1.922 5.553 21.325", "Si -1.921 5.552 23.683", "Si 0.003 -0.003 24.470", "Si 0.004 -0.003 26.828", "Si -9.615 1.109 27.602", "Si -9.611 1.109 29.956", "Si -7.690 2.209 30.774", "Si -9.622 1.110 18.181", "Si -9.621 1.109 20.538", "Si -7.697 2.220 21.325", "Si -7.696 2.219 23.683", "Si -5.772 3.331 24.470", "Si -5.771 3.331 26.828", "Si -3.840 4.443 27.602", "Si -3.836 4.443 29.956", "Si -1.916 5.542 30.774", "Si 0.001 4.443 18.181", "Si 0.002 4.443 20.538", "Si -9.623 5.554 21.323", "Si -9.622 5.554 23.680", "Si -7.696 6.661 24.465", "Si -7.695 6.658 26.821", "Si -5.774 1.105 27.602", "Si -5.779 1.100 29.955", "Si -3.865 2.221 30.729", "Si -5.723 5.563 33.114", "Si -3.809 0.041 33.926", "Si -3.752 0.102 36.298", "Si -1.905 5.570 33.146", "Si -11.536 0.029 33.949", "Si -0.270 6.629 36.321", "Si -9.557 1.092 36.722", "Si -3.871 2.226 33.078", "Si -1.921 3.293 33.814", "Si -2.035 2.797 36.078", "Si -0.111 4.288 36.748", "Ni -4.299 2.377 37.747", "Ni -4.572 5.535 40.180", "Ni -4.883 6.060 42.744", "Ni -4.939 2.685 40.264", "Si -5.640 4.165 38.643", "Si -2.778 2.322 39.476", "Si -3.789 4.122 41.840", "Si -6.638 5.790 41.185", "Ni -4.554 2.147 42.814", "Ni -7.732 4.339 37.552", "Ni -7.701 0.414 38.001", "Ni -7.431 3.785 40.186", "Ni -7.772 4.379 42.744", "Ni -7.734 1.077 40.351", "Si -8.592 2.424 38.637", "Si -5.672 0.736 39.204", "Si -6.658 2.459 41.898", "Si -9.557 4.107 41.176", "Ni -7.460 0.475 42.821", "Si -11.497 2.229 33.114", "Si -9.583 3.375 33.926", "Si -9.526 3.436 36.298", "Si -7.679 2.236 33.146", "Si -5.762 3.363 33.949", "Si -6.045 3.295 36.321", "Si -3.783 4.426 36.722", "Si -9.645 5.560 33.078", "Si -7.696 6.626 33.814", "Si -7.810 6.131 36.078", "Si -5.885 0.954 36.748", "Ni -10.074 5.711 37.747", "Ni -10.347 2.201 40.180", "Ni -10.658 2.727 42.744", "Ni -10.714 6.019 40.264", "Si -11.414 0.832 38.643", "Si -8.553 5.656 39.475", "Si -9.564 0.789 41.840", "Si -0.864 2.457 41.185", "Ni -10.329 5.480 42.814", "Ni -1.957 1.005 37.552", "Ni -1.926 3.748 38.001", "Ni -1.656 0.451 40.186", "Ni -1.997 1.046 42.744", "Ni -1.960 4.411 40.351", "Si -2.818 5.757 38.637", "Si -11.446 4.070 39.204", "Si -0.883 5.793 41.898", "Si -3.782 0.774 41.176", "Ni -1.685 3.809 42.821", "Ni -7.444 3.816 45.297", "Ni -7.772 4.391 47.810", "Ni -7.776 1.056 45.346", "Si -8.560 2.419 43.704", "Si -5.678 0.750 44.392", "Si -6.656 2.450 46.931", "Si -9.545 4.122 46.233", "Ni -7.448 0.480 47.877", "Ni -7.434 3.799 50.319", "Ni -7.769 4.382 52.898", "Ni -7.778 1.063 50.393", "Si -8.561 2.415 48.752", "Si -5.670 0.744 49.481", "Si -6.653 2.451 52.013", "Si -9.540 4.118 51.316", "Ni -7.439 0.478 52.964", "Ni -4.559 5.482 45.276", "Ni -4.886 6.061 47.808", "Ni -4.886 2.722 45.352", "Si -5.673 4.082 43.699", "Si -2.786 2.410 44.392", "Si -3.771 4.124 46.928", "Si -6.659 5.791 46.233", "Ni -4.556 2.151 47.876", "Ni -4.547 5.467 50.323", "Ni -4.881 6.049 52.898", "Ni -4.890 2.730 50.392", "Si -5.669 4.084 48.750", "Si -2.783 2.410 49.483", "Si -3.766 4.118 52.013", "Si -6.653 5.785 51.316", "Ni -4.552 2.145 52.964", "Ni -10.333 2.148 45.276", "Ni -10.661 2.727 47.808", "Ni -10.661 6.056 45.352", "Si -11.448 0.748 43.699", "Si -8.561 5.744 44.392", "Si -9.546 0.790 46.928", "Si -0.884 2.457 46.233", "Ni -10.331 5.485 47.876", "Ni -10.322 2.133 50.323", "Ni -10.656 2.715 52.898", "Ni -10.665 6.064 50.392", "Si -11.443 0.750 48.750", "Si -8.557 5.744 49.483", "Si -9.540 0.784 52.013", "Si -0.879 2.451 51.316", "Ni -10.326 5.479 52.964", "Ni -1.670 0.482 45.297", "Ni -1.997 1.058 47.810", "Ni -2.001 4.390 45.346", "Si -2.786 5.753 43.704", "Si -11.452 4.084 44.392", "Si -0.882 5.784 46.931", "Si -3.770 0.788 46.233", "Ni -1.674 3.814 47.878", "Ni -1.659 0.465 50.319", "Ni -1.994 1.048 52.898", "Ni -2.004 4.397 50.393", "Si -2.786 5.749 48.752", "Si -11.445 4.078 49.481", "Si -0.879 5.785 52.013", "Si -3.766 0.784 51.316", "Ni -1.665 3.812 52.964"], "doped": ["Si -1.926 3.336 7.971", "Si -0.001 4.447 8.732", "Si 0.005 4.443 11.087", "Si -9.619 5.554 11.874", "Si -9.614 5.550 14.231", "Si -7.688 -0.007 15.017", "Si -7.683 -0.011 17.374", "Si -3.851 0.001 7.972", "Si -1.926 1.113 8.731", "Si -1.920 1.109 11.086", "Si 0.005 2.220 11.874", "Si 0.010 2.217 14.231", "Si -9.613 3.327 15.017", "Si -9.608 3.324 17.375", "Si -9.625 3.336 7.971", "Si -7.700 4.447 8.732", "Si -7.694 4.443 11.087", "Si -5.769 5.554 11.873", "Si -5.764 5.550 14.230", "Si -3.839 -0.007 15.017", "Si -3.834 -0.010 17.374", "Si -0.001 0.001 7.971", "Si -9.625 1.113 8.731", "Si -9.619 1.109 11.086", "Si -7.694 2.220 11.874", "Si -7.689 2.216 14.231", "Si -5.764 3.327 15.017", "Si -5.759 3.324 17.375", "Si -5.775 3.336 7.971", "Si -3.851 4.446 8.732", "Si -3.845 4.443 11.087", "Si -1.919 5.554 11.873", "Si -1.915 5.550 14.231", "Si 0.011 -0.007 15.017", "Si 0.016 -0.010 17.375", "Si -7.700 0.001 7.972", "Si -5.776 1.113 8.731", "Si -5.770 1.109 11.086", "Si -3.844 2.219 11.874", "Si -3.839 2.216 14.231", "Si -1.914 3.327 15.017", "Si -1.909 3.324 17.374", "H -1.925 3.336 6.476", "H -3.851 0.001 6.477", "H -9.625 3.336 6.476", "H -0.001 0.001 6.476", "H -5.775 3.336 6.476", "H -7.700 0.001 6.477", "Si -5.758 1.100 18.160", "Si -5.753 1.097 20.518", "Si -3.829 2.209 21.304", "Si -3.824 2.207 23.661", "Si -1.895 3.311 24.443", "Si -1.888 3.306 26.798", "Si 0.030 4.420 27.590", "Si 0.031 4.414 29.946", "Si -9.610 5.535 30.735", "Si -7.683 4.434 18.162", "Si -7.678 4.431 20.520", "Si -5.752 5.543 21.306", "Si -5.746 5.540 23.664", "Si -3.820 -0.014 24.450", "Si -3.814 -0.014 26.809", "Si -1.887 1.090 27.611", "Si -1.880 1.089 29.978", "Si -11.488 2.200 30.759", "Si -1.908 1.100 18.161", "Si -1.903 1.097 20.520", "Si 0.024 2.207 21.304", "Si 0.030 2.203 23.661", "Si -9.595 3.316 24.450", "Si -9.590 3.313 26.809", "Si -7.669 4.420 27.612", "Si -7.667 4.417 29.980", "Si -5.711 5.526 30.706", "Si -3.833 4.435 18.161", "Si -3.828 4.432 20.519", "Si -1.902 5.542 21.307", "Si -1.897 5.539 23.665", "Si 0.027 -0.018 24.453", "Si 0.033 -0.021 26.813", "Si -9.588 1.091 27.593", "Si -9.581 1.087 29.951", "Si -7.663 2.187 30.773", "Si -9.607 1.100 18.160", "Si -9.602 1.097 20.517", "Si -7.678 2.207 21.306", "Si -7.673 2.203 23.664", "Si -5.750 3.317 24.449", "Si -5.746 3.316 26.807", "Si -3.809 4.424 27.569", "Si -3.799 4.421 29.917", "Si -1.887 5.522 30.747", "Si 0.016 4.434 18.161", "Si 0.021 4.431 20.518", "Si -9.603 5.541 21.305", "Si -9.599 5.538 23.662", "Si -7.674 6.645 24.449", "Si -7.670 6.640 26.806", "Si -5.750 1.090 27.583", "Si -5.751 1.084 29.936", "Si -3.832 2.204 30.700", "Si -5.680 5.532 33.053", "Si -3.785 0.023 33.891", "Si -3.701 0.104 36.263", "Si -1.885 5.548 33.114", "Si -11.538 0.004 33.951", "Si -0.366 6.586 36.320", "Se -9.477 1.032 36.384", "Si -3.832 2.205 33.046", "Si -1.890 3.275 33.794", "Si -2.005 2.802 36.061", "Si -0.113 4.274 36.755", "Ni -4.286 2.410 37.748", "Ni -4.571 5.552 40.192", "Ni -4.899 6.064 42.748", "Ni -4.933 2.700 40.277", "Si -5.599 4.180 38.669", "Si -2.782 2.315 39.491", "Si -3.791 4.128 41.858", "Si -6.646 5.823 41.175", "Ni -4.578 2.154 42.828", "Ni -7.663 4.367 37.557", "Ni -7.752 0.458 37.918", "Ni -7.394 3.820 40.183", "Ni -7.770 4.402 42.748", "Ni -7.765 1.099 40.307", "Si -8.577 2.501 38.636", "Si -5.702 0.756 39.210", "Si -6.672 2.474 41.887", "Si -9.530 4.114 41.156", "Ni -7.468 0.492 42.808", "Si -11.456 2.211 33.127", "Si -9.538 3.366 33.959", "Si -9.465 3.636 36.345", "Si -7.645 2.201 33.152", "Si -5.724 3.339 33.910", "Si -5.965 3.347 36.292", "Si -3.737 4.434 36.696", "Si -9.624 5.544 33.092", "Si -7.641 6.575 33.787", "Si -7.407 6.022 36.037", "Si -5.821 0.989 36.786", "Ni -10.144 5.773 37.764", "Ni -10.335 2.201 40.123", "Ni -10.656 2.733 42.717", "Ni -10.707 6.020 40.261", "Si -11.543 0.816 38.733", "Si -8.542 5.684 39.445", "Si -9.568 0.806 41.834", "Si -0.866 2.422 41.173", "Ni -10.319 5.487 42.798", "Ni -1.973 1.005 37.537", "Ni -1.917 3.720 38.008", "Ni -1.730 0.402 40.212", "Ni -2.001 1.039 42.756", "Ni -1.962 4.388 40.360", "Si -2.832 5.723 38.631", "Si -11.443 4.067 39.193", "Si -0.881 5.782 41.903", "Si -3.811 0.793 41.201", "Ni -1.678 3.803 42.817", "Ni -7.450 3.823 45.297", "Ni -7.775 4.394 47.807", "Ni -7.783 1.067 45.347", "Si -8.564 2.433 43.698", "Si -5.688 0.754 44.399", "Si -6.658 2.454 46.931", "Si -9.551 4.125 46.229", "Ni -7.452 0.484 47.880", "Ni -7.435 3.800 50.319", "Ni -7.768 4.382 52.898", "Ni -7.780 1.064 50.393", "Si -8.560 2.418 48.753", "Si -5.672 0.746 49.482", "Si -6.653 2.451 52.013", "Si -9.540 4.118 51.316", "Ni -7.439 0.478 52.964", "Ni -4.564 5.483 45.276", "Ni -4.890 6.065 47.811", "Ni -4.887 2.726 45.353", "Si -5.682 4.086 43.704", "Si -2.791 2.412 44.389", "Si -3.773 4.127 46.929", "Si -6.662 5.799 46.235", "Ni -4.559 2.152 47.877", "Ni -4.547 5.468 50.324", "Ni -4.881 6.049 52.898", "Ni -4.891 2.733 50.393", "Si -5.670 4.086 48.750", "Si -2.783 2.413 49.481", "Si -3.766 4.118 52.013", "Si -6.653 5.785 51.316", "Ni -4.552 2.145 52.964", "Ni -10.337 2.149 45.276", "Ni -10.659 2.730 47.807", "Ni -10.662 6.059 45.346", "Si -11.445 0.754 43.689", "Si -8.563 5.758 44.392", "Si -9.548 0.790 46.928", "Si -0.884 2.460 46.232", "Ni -10.336 5.485 47.873", "Ni -10.323 2.133 50.321", "Ni -10.656 2.715 52.898", "Ni -10.666 6.065 50.390", "Si -11.445 0.753 48.749", "Si -8.559 5.745 49.482", "Si -9.540 0.784 52.013", "Si -0.879 2.451 51.316", "Ni -10.326 5.479 52.964", "Ni -1.672 0.484 45.294", "Ni -1.997 1.061 47.807", "Ni -1.999 4.388 45.343", "Si -2.791 5.749 43.705", "Si -11.448 4.086 44.380", "Si -0.887 5.786 46.929", "Si -3.773 0.789 46.236", "Ni -1.673 3.816 47.877", "Ni -1.659 0.467 50.319", "Ni -1.994 1.048 52.898", "Ni -2.003 4.400 50.394", "Si -2.788 5.750 48.750", "Si -11.446 4.079 49.480", "Si -0.879 5.785 52.013", "Si -3.766 0.784 51.316", "Ni -1.665 3.812 52.964"]}, "notes_on_the_results": {"warnings": ["On some of the other sites r²SCAN's Fermi level reaches a band edge, which limits their shifts."]}, "run_times": ["r²SCAN relaxation in our DFT code, 29 runs (226 to 227 atoms): 323 to 1,298 s each on 16 vCPUs (AMD EPYC, Intel Xeon).", "search of the dopant's sites with the learned potential PET-MAD (226 atoms): 1,189 s on 16 vCPUs (AMD EPYC).", "r²SCAN single point in our DFT code, 25 runs (2 to 226 atoms): 3 to 916 s each on 16 vCPUs (AMD EPYC).", "run in our DFT code that needed a larger machine (226 atoms): 626 s on 16 vCPUs (AMD EPYC).", "r²SCAN single point in our DFT code, 5 runs (226 to 452 atoms): 353 to 1,029 s each on 32 vCPUs (AMD EPYC).", "HSE06 single point in our DFT code, 6 runs (226 atoms): 446 to 546 s each on 32 vCPUs (AMD EPYC).", "HSE06 single point in our DFT code, 6 runs (226 atoms): 300 to 496 s each on 16 vCPUs (AMD EPYC).", "r²SCAN relaxation in our DFT code, 4 runs (452 atoms): 773 to 1,078 s each on 32 vCPUs (AMD EPYC).", "r²SCAN band edges of a bulk crystal in our DFT code, 2 runs (2 atoms): 5 s each on 16 vCPUs (AMD EPYC).", "HSE06 band edges of a bulk crystal in our DFT code (2 atoms): 7 s on 16 vCPUs (AMD EPYC)."]}